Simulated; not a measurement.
{"material": "amorphous Ge₂₂Se₅₅Te₂₃", "nominal_atomic_percent": {"Ge": 22.0, "Se": 55.0, "Te": 23.0}, "how_its_cells_were_made": "A learned potential (a NEP) cooled 6 melts of about 100 atoms (starting temperature 1200 K) at 0.7 K/ps, under 0.3 GPa, and another, PET-MAD, annealed them. VASP, in r²SCAN+rVV10 without spin, then relaxed each glass's atoms and volume at 0 K. The melts were cooled under a load, which was chosen to bring six trial glasses near their measured densities. So fast a quench leaves more disorder than a real glass has, and the composition may really crystallise or unmix.", "cells": 6, "density": {"method": "The volume that VASP's r²SCAN+rVV10 gave after the learned potential's quench.", "known_error": "It was about 4% under the measured density in 32 chalcogenide glasses and films.", "g_per_cm3": 4.56}, "thermal_conductivity": {"method": "Calculated by the harmonic theory of Allen and Feldman, in r²SCAN+rVV10 without spin, by our plane-wave PAW DFT code. That relaxed each cell's atoms again at its volume, to 0.003 eV/Å, and found its force constants by perturbation theory, at 300 eV and Γ. They were interpolated to 4×4×4 wavevectors, with the long-ranged forces of the Born charges. Those forces are left out in cell 2, where the filled and empty levels at that k-point, which may be a defect's, lie within 0.5 eV, and the levels there are smeared by 0.05 eV. A mode's diffusivity sums its couplings to the others by the heat flux, and we gave that sum's delta function a Gaussian's standard deviation of 0.34 to 0.36 meV, which is four spacings of the lower half of the modes. The modes have Bose–Einstein statistics, and the structure is frozen at every temperature. Anharmonicity, the long free paths of sound waves, any electrons' heat and a film's interfaces are left out.", "known_error": "It usually reads low, and it failed its check on changes. For about 35 chalcogenide glasses and films at room temperature, it gave a median of about 0.75 of the measured value, and 0.6 to 1.15 for eight in ten. Most bulk selenides read about 0.7, as did Ge₂Sb₂Te₅, the best-measured film, while one laboratory's films and two Te-rich glasses mostly read high. It followed the changes among bulk Ge–Ga–Se glasses, but among like tellurides it did worse than assuming none. Other temperatures are unchecked, and many such glasses soften or crystallise below 600 K.", "numerical_tests": "In tests on about ten chalcogenide cells, another k-point moved the value at 300 K by up to 4%, and the recommended 500 eV by about 1% at most. Leaving out the Born charges' forces lowered it by 2 to 6%. VASP's force constants, with our own sum, gave 7% more in one cell. Twice the atoms moved GeSe₂'s by −1 ± 3%.", "cautions": ["Some of these results are doubtful; see the notes after them."], "at_300_k_w_per_m_k": 0.13, "its_standard_error_over_the_cells": 0.003, "by_cell_at_300_k_w_per_m_k": {"1": 0.124, "2": 0.118, "3": 0.132, "4": 0.142, "5": 0.131, "6": 0.131}, "thermal_diffusivity_at_300_k_mm2_per_s": 0.106, "by_temperature_w_per_m_k": {"100 K": 0.119, "150 K": 0.125, "200 K": 0.127, "250 K": 0.129, "300 K": 0.13, "400 K": 0.13, "500 K": 0.131, "600 K": 0.131}, "notes_on_the_results": {"cautions": ["In cell 3, some interpolated modes away from Γ are imaginary, and are left out."]}}, "minimum_thermal_conductivity": {"method": "Cahill and Pohl's formula, for comparison, with the speeds of sound from Voigt's averages of VASP's r²SCAN+rVV10 elastic constants. For those a learned potential proposed how the ions follow a strain.", "known_error": "It reads high. For about 35 chalcogenides, the value at 300 K was a median 1.3 times the measured one, and 1.1 to 2.1 for eight in ten. Such cells' Young's moduli average about 14% under the measured ones, so the speeds are probably a little low.", "longitudinal_and_transverse_speeds_km_per_s": [2.11, 1.13], "at_300_k_w_per_m_k": 0.24, "at_high_temperature_w_per_m_k": 0.24}, "thermodynamics": {"method": "Our harmonic sums over the same r²SCAN+rVV10 modes of our DFT code, at constant volume.", "known_error": "They weren't checked against measurements. They leave out anharmonicity, expansion, the glass transition and the configurational entropy.", "heat_capacity_j_per_g_k": {"100 K": 0.2, "150 K": 0.235, "200 K": 0.252, "250 K": 0.262, "300 K": 0.267, "400 K": 0.273, "500 K": 0.276, "600 K": 0.277}, "vibrational_entropy_at_300_k_j_per_k_and_mole_of_atoms": 42.9, "zero_point_energy_mev_per_atom": 25.5}, "vibrations": {"method": "Our sums over the same harmonic r²SCAN+rVV10 modes and Allen–Feldman diffusivities of our DFT code, with the cells pooled. A participation ratio is 1 where all atoms share a mode's energy equally.", "known_error": "They weren't checked against measurements. In four cells of various glasses, VASP's wavenumbers agreed within about 5 cm⁻¹ (root mean square). So small a cell describes the lowest band poorly, and overstates a localised mode's participation ratio.", "columns": ["per cent of the modes", "their mean diffusivity in mm²/s", "per cent of the conductivity at 300 K", "their mean participation ratio at Γ", "per cent of the infrared intensity at Γ, by the Born charges of cells 1, 3, 4, 5 and 6"], "by_wavenumber_per_cm": {"0 to 20": [3.3, 0.416, 13.5, 0.36, 0.3], "20 to 40": [9.7, 0.266, 25.4, 0.42, 2.1], "40 to 60": [11.4, 0.191, 21.5, 0.42, 3.1], "60 to 80": [11.9, 0.14, 16.3, 0.45, 3.8], "80 to 100": [11.3, 0.096, 10.6, 0.4, 5.0], "100 to 120": [7.5, 0.064, 4.7, 0.31, 4.5], "120 to 140": [4.0, 0.033, 1.2, 0.19, 2.6], "140 to 160": [2.8, 0.011, 0.3, 0.11, 1.8], "160 to 180": [3.2, 0.008, 0.2, 0.07, 3.6], "180 to 200": [6.0, 0.013, 0.7, 0.11, 5.2], "200 to 220": [4.8, 0.011, 0.5, 0.08, 5.3], "220 to 240": [4.1, 0.006, 0.2, 0.06, 6.8], "240 to 260": [5.1, 0.03, 1.3, 0.13, 23.7], "260 to 280": [5.4, 0.036, 1.7, 0.15, 15.3], "280 to 300": [5.5, 0.026, 1.2, 0.14, 10.4], "300 to 320": [3.9, 0.016, 0.5, 0.11, 6.3], "320 to 340": [0.1, 0.003, 0.0, 0.07, 0.4]}}, "dielectric_response": {"method": "Perturbation theory in r²SCAN+rVV10 by our DFT code, on one shifted k-point, with the ions' part from the harmonic modes at Γ. One soft mode can dominate that part in a cell, so these are medians over cells 1, 3, 4, 5 and 6.", "known_error": "These weren't checked against measurements, and defect levels in a quenched cell's gap can inflate them. In 99 chalcogenide cells the electronic constant was a median 6% above that of a method in VASP, and the static one 9%. In cells 4 and 6, the program warned that the k-points may be too few for this response.", "electronic_dielectric_constant": 7.97, "static_dielectric_constant": 14.3, "mean_born_charges_e": {"Ge": 2.46, "Se": -1.15, "Te": 0.42}}, "run_times": ["r²SCAN+rVV10 relaxation, perturbation theory with a field and Allen–Feldman sums in our DFT code, 5 runs (100 atoms): 1,179 to 2,973 s each on 16 vCPUs (AMD EPYC).", "r²SCAN+rVV10 relaxation, perturbation theory and Allen–Feldman sums in our DFT code (100 atoms): 1,114 s on 16 vCPUs (AMD EPYC)."]}